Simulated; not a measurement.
{"formula": "Ga2Te3", "space_group": "C2/m", "property": "electric field gradients and quadrupole couplings", "method": {"name": "r²SCAN+rVV10", "program": "dft", "known_error": "In our tests on 74 crystals, 83 quadrupole couplings of various elements lay typically 10% from the measured ones, and within 25% four times in five, though small ones can be far off."}, "notes": ["The gradients are for atoms at rest. Vzz is the tensor's principal value of largest size. A coupling is the size of eQVzz/h, for the isotope's tabulated quadrupole moment Q (Stone, IAEA, INDC(NDS)-0833, 2021). A site's number counts its element's sites in the structure's order.", "Spin–orbit coupling is left out, which can move the gradients at and beside Te. In our tests it moved some heavy elements' by next to nothing, and Bi's in Bi₂Se₃ by over half."], "caution": "Some of these results are doubtful; see the notes after them.", "values": {"sites": {"Ga1": {"Vzz_1e21_V_per_m2": 0.99, "asymmetry": 0.12, "Vzz_axis": "at 22° to its shortest bond (to Te)", "isotope": "69Ga", "quadrupole_coupling_size_MHz": 4.11, "highest_NQR_line_MHz": 2.06}, "Ga2": {"Vzz_1e21_V_per_m2": -3.82, "asymmetry": 0.2, "Vzz_axis": "towards a neighbouring Te", "isotope": "69Ga", "quadrupole_coupling_size_MHz": 15.8, "highest_NQR_line_MHz": 7.95}, "Te1": {"Vzz_1e21_V_per_m2": -9.59, "asymmetry": 0.13}, "Te2": {"Vzz_1e21_V_per_m2": -11.0, "asymmetry": 0.64}, "Te3": {"Vzz_1e21_V_per_m2": -28.2, "asymmetry": 0.88}}}, "structure": {"cell": {"a": 14.501, "b": 4.009, "c": 10.93, "beta": 97.63}, "sites": [["Ga", "4i", 0.1674, 0, 0.4153], ["Ga", "4i", 0.3245, 0, 0.9351], ["Te", "4i", 0.1373, 0, 0.9073], ["Te", "4i", 0.349, 0, 0.407], ["Te", "4i", 0.4095, 0, 0.7434]], "relaxed_in": "r²SCAN+rVV10", "starting_structure": "a calculated one from the Open Quantum Materials Database"}, "ground_state": {"method": "r²SCAN+rVV10", "program": "dft", "energy_above_hull_meV_per_atom": 101, "magnetic_order": "none"}, "notes_on_the_results": {"notes": ["By Löwdin's projections, Ga1's p orbital along the axis of Vzz holds 0.58 electrons, and the two across it 0.64 each on average; Ga2's p orbital along the axis of Vzz holds 0.66 electrons, and the two across it 0.61 each on average. These counts move charge from anions to cations, so they compare only between sites with like neighbours, and to about 0.03 electron. In our tests an imbalance of under 0.2 electron followed the gradient poorly.", "Where the asymmetry is near 1, Vzz's sign and axis say little.", "The remaining notes are on the crystal's structure and ground state.", "The crystal lies 101 meV per atom above another structure of this formula, one from the Materials Project in space group Cc.", "In r²SCAN+rVV10, a gap as narrow as this crystal's is often half the real one, or less."]}, "run_times": {"this_property": ["r²SCAN+rVV10 single point with electric field gradients (10 atoms, 144 k-points): 9 s on 16 vCPUs (AMD EPYC).", "r²SCAN+rVV10 single point (10 atoms, 144 k-points): 12 s on 16 vCPUs (AMD EPYC).", "Together these used 5.6 vCPU-minutes."]}}